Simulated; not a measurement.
{"formula": "Tl3NpSb2Se6", "space_group": "C2/m", "property": "electric field gradients and quadrupole couplings", "method": {"name": "r²SCAN+rVV10", "program": "dft", "known_error": "In our tests on 74 crystals, none a known magnet or with a U, 83 quadrupole couplings lay typically 10% from the measured ones, but small ones can be far off, and in four salts with nearly degenerate d orbitals Fe's Mössbauer splittings were mostly 1.6 to 3 times too large."}, "notes": ["The gradients are for atoms at rest. Vzz is the tensor's principal value of largest size. A coupling is the size of eQVzz/h, for the isotope's tabulated quadrupole moment Q (Stone, IAEA, INDC(NDS)-0833, 2021). A site's number counts its element's sites in the structure's order.", "Spin–orbit coupling is left out, which can move the gradients at and beside Tl, Np and Sb. In our tests it moved some heavy elements' by next to nothing, and Bi's in Bi₂Se₃ by over half.", "We haven't compared a gradient at Tl1 and Tl2 with measurement, so the known error doesn't cover it.", "The gradients are those of the magnetic state, whose order, uneven filling of the orbitals or slight distortion can give a site a gradient or an asymmetry that the structure's symmetry forbids. Where it makes a site's atoms differ, the largest is given. An NQR line leaves out the hyperfine field of that order, which would split it.", "The remaining notes are on the crystal's structure and ground state.", "A partly filled 5f shell has several states in r²SCAN, and a calculation can end in one that is up to 0.1 eV per atom above the lowest, with another gap and another ranking of the magnetic orders.", "The ground state's moments on neptunium are the spins alone, without the orbital moments that spin–orbit coupling brings. The real moments on neptunium, and their order, may be quite different, or they may vanish.", "r²SCAN puts the filled 5f levels of neptunium too high and the empty ones too low, so the real gap may be much wider than r²SCAN's.", "The ground state's band edges weren't searched for again with spin–orbit coupling, so its gap with that may be too wide. The ground state's two gaps alone don't show whether spin–orbit coupling has inverted the bands.", "With spin–orbit coupling a gap in r²SCAN+rVV10 is usually too narrow, unless the bands are inverted, so it needn't be nearer the real one than the gap without.", "r²SCAN+rVV10 can choose the wrong magnetic order, or give one to a crystal that really has none."], "values": {"sites": {"Tl1": {"Vzz_1e21_V_per_m2": -6.06, "asymmetry": 0.2}, "Tl2": {"Vzz_1e21_V_per_m2": -6.01, "asymmetry": 0.0}, "Np": {"Vzz_1e21_V_per_m2": null}, "Sb": {"Vzz_1e21_V_per_m2": -2.83, "asymmetry": 0.2, "isotope": "121Sb", "quadrupole_coupling_size_MHz": 37.1, "highest_NQR_line_MHz": 11.1}, "Se1": {"Vzz_1e21_V_per_m2": -17.2, "asymmetry": 0.07}, "Se2": {"Vzz_1e21_V_per_m2": -16.6, "asymmetry": 0.06}}}, "structure": {"cell": {"a": 7.266, "b": 12.569, "c": 7.974, "beta": 107.67}, "sites": [["Tl", "2a", 0, 0, 0], ["Tl", "4g", 0, 0.3362, 0], ["Np", "2d", 0, 0.5, 0.5], ["Sb", "4h", 0, 0.1663, 0.5], ["Se", "4i", 0.2312, 0, 0.7092], ["Se", "8j", 0.2404, 0.3311, 0.7131]], "relaxed_in": "r²SCAN+rVV10", "starting_structure": "a calculated one from the Alexandria database"}, "ground_state": {"method": "r²SCAN+rVV10", "program": "dft", "energy_above_hull_meV_per_atom": 8, "magnetic_order": "antiferromagnetic"}, "notes_on_the_results": {"notes": ["In 10²¹ V/m², Vzz comes out as +4.88 (asymmetry 0.55) at Np. That isn't given as a value, since the f shell may be partly filled, and this calculation can't be relied on for which of its orbitals are filled.", "By Löwdin's projections, Sb's p orbital along the axis of Vzz holds 0.81 electrons, and the two across it 0.79 each on average. These counts move charge from anions to cations, so they compare only between sites with like neighbours, and to about 0.03 electron. In our tests an imbalance of under 0.2 electron followed the gradient poorly."]}, "run_times": {"this_property": ["r²SCAN+rVV10 single point with electric field gradients (24 atoms, 60 k-points, spin-polarised): 5.3 min on 16 vCPUs (Intel Xeon).", "r²SCAN+rVV10 single point (24 atoms, 60 k-points, spin-polarised): 4.1 min on 16 vCPUs (AMD EPYC).", "Together these used 2.5 vCPU-hours."]}}